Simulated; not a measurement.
{"formula": "Cr3Ge", "space_group": "Pm-3n", "property": "dilute substitutional solute", "of": {"solute": "Ru"}, "method": {"name": "r²SCAN supercell, relaxed in a fixed cell and corrected for its strain", "program": "our DFT code", "known_error": "In pure non-magnetic metals, plain r²SCAN missed 22 measured heats of solution by 0.13 eV on average and up to 0.5, 32 changes of volume by 0.6 Å³ and up to 3.8, with transition metals' the worst, and 18 bindings with a vacancy by 0.07 eV and up to 0.2, and all three heats at saturation were 0.3 to 0.7 eV too high; no compound was checked; no magnet was checked in this functional."}, "notes": ["One atom of Ru took the place of one of Cr or Ge in an antiferromagnetic supercell of 64 atoms that repeats every 9.4 Å, and the atoms were relaxed in the fixed cell. Each of two unlike sites was calculated.", "The remaining notes are on the crystal's structure and ground state.", "r²SCAN puts the magnetic metals Cr, Fe and Co too low in energy beside many of their compounds, so one that has been made can seem unstable, most of all where that element is among its competing phases.", "r²SCAN can give a metal moments that are too large, or that the real one lacks, and can choose the wrong order."], "caution": "The crystal's structure or ground state is in some doubt; see the notes after the results.", "structure": {"cell": {"a": 4.676}, "sites": [["Cr", "6c", 0.25, 0, 0.5], ["Ge", "2a", 0, 0, 0]], "relaxed_in": "r²SCAN", "starting_structure": "a calculated one from the Materials Project"}, "values": {"replaces": "Cr", "heat_of_solution_from_its_element_eV": -0.27, "chemical_potential_of_the_replaced_atom_for_that_heat_from_its_element_eV": 0.0, "heat_of_solution_at_saturation_eV": 0.5, "change_of_volume_Å3_per_solute_atom": 7.2}, "ground_state": {"method": "r²SCAN", "program": "our DFT code", "energy_above_hull_meV_per_atom": 37, "magnetic_order": "antiferromagnetic"}, "repeats": [{"of": "a solute", "report": ["Ru as a solute, by VASP in r²SCAN, with the atoms where our DFT code left them, and our DFT code's values in brackets: its heat of solution is −0.28 eV (−0.27), its heat at saturation is 0.49 eV (0.50) and it changes the volume by 6.4 Å³ (7.2).", "Only the sites that gave those values were repeated. The repeat keeps the first calculation's atoms and supercell, so it doesn't show whether a lower form was missed, or test the supercell's size. It takes the first calculation's corrections for finer k-points and for the cell's swelling, its bulk modulus, and its chemical potentials as counted from the elements."], "run_times": {"this_calculation": ["Our DFT code, r²SCAN single point (8 atoms, 6×6×6 k-mesh, spin-polarised): 12 s on 4 vCPUs (AMD EPYC)."]}}], "notes_on_the_results": {"notes": ["Its heat of solution on Cr is −0.27 eV, counted from hcp Ru (space group P6_3/mmc), so dissolving it gives off heat. By these energies the host lies above a mixture of other phases, and so can't grow in equilibrium. The conditions that those would set stand in for its growth, with a chemical potential, counted from the element at 0 K, of 0.00 eV for Cr. The heat would be 0.64 eV on Ge. At saturation the heat on Cr is 0.50 eV, with chemical potentials, counted from the elements at 0 K, of −0.77 eV for Ru and 0.00 eV for Cr, in equilibrium with elemental Cr, solid Cr₅Ge₃ from the Materials Project and solid Ru₂Ge₃ from the Materials Project. The higher the heat at saturation, the less dissolves. The host lies 37 meV per atom above its competing phases of other formulas, and is taken as level with them for the chemical potentials, which is a convention: setting them by the host and some of those phases could move a heat by many times that much.", "With the Ru on Cr, relaxing moves the nearest atoms: 2 Cr by 0.08 Å outwards; 4 Ge by 0.01 Å outwards on average. The Ru ends 0.04 Å off the site, and as nearest neighbours has 10 Cr at 2.42 to 2.89 Å and 4 Ge at 2.61 to 2.64 Å. By the cell's stress and the host's bulk modulus, each atom of Ru would swell the crystal by 7.2 Å³, or 56% of a mean atom's volume. The Ru itself has next to no moment. The cell has a net moment of 2.01 μB.", "On Ge the Ru would change the volume by +9.1 Å³, and has 12 Cr at 2.62 Å.", "No site between the atoms was calculated. Each cell was relaxed again after the Ru had been pushed 0.3 Å off its place, so that no symmetry could hold it. That gained no more than 0.02 eV. A lower form may still have been missed. Zero-point motion and the entropy of vibrations are left out.", "The remaining notes are on the crystal's structure and ground state.", "In its magnetic order, a distortion strains the crystal by up to 0.8% and shifts atoms by up to 0.01 Å, which is averaged out in the structure that is given."]}, "run_times": {"this_property": ["Our DFT code, r²SCAN single point (8 atoms, 1,568 k-points, spin-polarised): 25 s on 16 vCPUs (AMD EPYC).", "Our DFT code, r²SCAN single point, 8 runs (spin-polarised): from 20 s (8 atoms, 1,568 k-points) to 7.7 min (64 atoms, 196 k-points) on 16 vCPUs (AMD EPYC), summing to 20 min.", "Our DFT code, r²SCAN relaxation in a fixed cell, 6 runs (64 atoms, 3×3×3 k-mesh, spin-polarised): from 92 s (5 steps) to 5.7 min (6 steps) on 16 vCPUs (AMD EPYC), summing to 21 min.", "Its runs, timed or not, include those on the perfect crystal, but not any shared ones behind its elements' energies and its competing phases."]}}